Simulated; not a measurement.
{"formula": "C10H8CdN6S2", "space_group": "Cmce", "property": "point defect", "of": {"defect": "S vacancy"}, "method": {"name": "r²SCAN+rVV10 supercell at one k-point, searched from several starting structures in PBEsol, corrected for its size, and set against HSE06's band edges", "program": "VASP 6.6.1, with our DFT code for the band edges and the permittivity, and pydefect 0.10.1 for the correction", "known_error": "Seven anion vacancies' levels were 0.6 eV from measured ones on average; formation energies were 0.5 eV off for Schottky and Frenkel pairs, nearly all in halides, and a like calculation of neutral oxygen vacancies was 0.8 eV off."}, "notes": ["Charges from +2 to −2 were calculated, in a supercell of 108 atoms whose images lie 10.0 Å apart. There, at one mean-value k-point, away from Γ, VASP relaxed seven defect structures with PBEsol, and then, with r²SCAN+rVV10, the best at each charge that the defect held. A relaxation stops, often at its first step in the second functional, once it is predicted to gain under 4 meV more in the first or 8 meV in the second, and that gain is counted. One that runs out of steps may have up to 50 meV left. The size correction (after Kumagai and Oba) uses a static permittivity of 3.8 to 5.2 by axis.", "The remaining notes are on the crystal's structure and ground state.", "The gap in r²SCAN+rVV10 is typically 20 to 30% too narrow, by our tests."], "caution": "Some of these results are doubtful; see the notes after them.", "structure": {"cell": {"a": 9.979, "b": 14.988, "c": 8.576}, "sites": [["Cd", "4a", 0, 0, 0], ["C", "8e", 0.25, 0.0363, 0.25], ["C", "8e", 0.25, 0.2147, 0.25], ["C", "8f", 0, 0.1217, 0.6983], ["C", "16g", 0.1719, 0.1665, 0.1468], ["N", "8f", 0, 0.1167, 0.8363], ["N", "16g", 0.1687, 0.0772, 0.1501], ["H", "8e", 0.25, 0.2868, 0.25], ["H", "8e", 0.25, 0.4639, 0.25], ["H", "16g", 0.1102, 0.1991, 0.0596], ["S", "8f", 0, 0.1307, 0.5114]], "relaxed_in": "r²SCAN+rVV10", "starting_structure": "a measured one from the Crystallography Open Database"}, "values": {"host_band_gap_eV": 3.15, "stable_charges": [0], "transition_levels": [], "formation_energy_with_fermi_level_at_valence_band_top_eV": {"0": 1.13}, "formation_energy_with_fermi_level_in_mid_gap_eV": 1.13, "growth_for_these_energies": {"chemical_potentials_from_elements_at_0_K_eV": {"S": -0.09}, "in_equilibrium_with": ["the phases into which the crystal would decompose, in its place", "elemental C", "solid C₃H₆N₆", "solid (NH₄)₂S₅ from the Materials Project", "solid (NH₄)₂S from OQMD"]}}, "ground_state": {"method": "r²SCAN+rVV10", "program": "our DFT code", "energy_above_hull_meV_per_atom": 245, "magnetic_order": "none"}, "notes_on_the_results": {"notes": ["Aligned by the mean electrostatic potential, HSE06's valence-band top lies 0.41 eV below r²SCAN+rVV10's, and its conduction-band bottom 0.47 eV above r²SCAN+rVV10's, whose gap is 2.28 eV with the supercell's settings. Unless it is said below, a deep level stays put while those edges move, so its depth changes by that edge's shift.", "The defect is neutral at every Fermi level, with no level in the gap.", "At a charge of 0, its nearest C (at first 1.61 Å away) moves about 0.05 Å inwards.", "By these energies the crystal can't form from H₂ and N₂ at 1000 K and 1 bar (−0.71 eV for H and −1.03 eV for N), so, of the growths that its competing phases allow, the one that needs the least of those gases is taken, whether or not it is the best. These energies put the crystal 245 meV per atom above its competing phases of other formulas, so it is taken as level with them, which narrows the chemical potentials' range or fixes them.", "No growth is in equilibrium with so unstable a crystal. Its own atoms' chemical potentials are on average 0.24 eV higher than those that are used, and one element's may be many times that, which would shift the formation energies, but not the levels.", "HSE06 often makes so wide a gap too narrow, by a few tenths of an eV or, in the widest, by over 2 eV, so levels may lie further from one edge or both than is given, and one just inside the true gap may be missed. The edges' error also passes into the formation energies of charged states, and of those with a shallow or localised carrier.", "The remaining notes are on the crystal's structure and ground state.", "Its volume ends 6% smaller than in the measured structure from which it began. The calculation leaves out thermal and zero-point expansion."]}, "run_times": {"this_property": ["Our DFT code, r²SCAN single point (54 atoms, 16 k-points): 23 s on 4 vCPUs (AMD EPYC).", "Our DFT code, r²SCAN single point (54 atoms, 72 k-points): 13 s on 16 vCPUs (AMD EPYC).", "Our DFT code, r²SCAN single point with band energies, 3 runs (54 atoms, 16 k-points): from 12 s (bands at 14 k-points) to 21 s (bands at 59 k-points) on 16 vCPUs (AMD EPYC), summing to 50 s.", "Our DFT code, HSE06 single point with band energies (54 atoms, 3×3×3 k-mesh, bands at 4 k-points): 5.0 min on 32 vCPUs (Intel Xeon).", "Our DFT code, r²SCAN single point with band energies (54 atoms, 36 k-points, bands at 4 k-points): 11 s on 16 vCPUs (AMD EPYC).", "Our DFT code, r²SCAN DFPT Γ-point phonons, permittivity and Born charges with their ground state (54 atoms, 36 k-points, further k-points of its own for the field's response): 1.7 min on 16 vCPUs (AMD EPYC).", "pydefect, finite-size charge corrections, 6 runs: 2 to 3 s each on 4 vCPUs (AMD EPYC), summing to 16 s.", "Its runs, timed or not, include those on the perfect crystal, and any on an element, but not those behind its hull of competing phases."]}}